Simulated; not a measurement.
{"formula": "C7H6HgI2N2", "space_group": "P2_1/c", "property": "spin–orbit splittings at the band edges", "method": {"name": "r²SCAN with spin–orbit coupling", "program": "dft", "known_error": "In our tests on 11 semiconductors with no atom heavier than tellurium, r²SCAN's split-off energies were typically 5% under the measured ones (in Carrier and Wei, arXiv:cond-mat/0403409), while its gaps are usually too narrow, and its spin splittings have had only one test against measurement (Sakano et al., arXiv:1205.3005)."}, "notes": ["The bands, and so the gap, were made self-consistent with spin–orbit coupling, with no atom moved.", "The crystal has an inversion, which with time reversal keeps every level twofold, so no band's spins are split.", "Coordinates of k are in the reciprocal axes of the conventional cell.", "The remaining notes are on the crystal's structure and ground state.", "The gap in r²SCAN+rVV10 is typically 20 to 30% too narrow, by our tests."], "structure": {"cell": {"a": 4.401, "b": 13.037, "c": 18.463, "beta": 96.18}, "sites": [["Hg", "4e", 0.0857, 0.1886, 0.3724], ["C", "4e", 0.0503, 0.6554, 0.9565], ["C", "4e", 0.2292, 0.2339, 0.1119], ["C", "4e", 0.2858, 0.2242, 0.0387], ["C", "4e", 0.3735, 0.1725, 0.1667], ["C", "4e", 0.3657, 0.5894, 0.4275], ["C", "4e", 0.423, 0.6002, 0.3544], ["C", "4e", 0.4903, 0.1508, 0.018], ["N", "4e", 0.0144, 0.1892, 0.6124], ["N", "4e", 0.1086, 0.2045, 0.4977], ["H", "4e", 0.0814, 0.6641, 0.8432], ["H", "4e", 0.2144, 0.5954, 0.9714], ["H", "4e", 0.2033, 0.5318, 0.441], ["H", "4e", 0.3046, 0.5504, 0.3137], ["H", "4e", 0.329, 0.1807, 0.2229], ["H", "4e", 0.4651, 0.6423, 0.5384], ["I", "4e", 0.147, 0.6426, 0.6942], ["I", "4e", 0.4702, 0.5418, 0.139]], "relaxed_in": "r²SCAN+rVV10", "starting_structure": "a measured one from the Crystallography Open Database"}, "values": {"r²SCAN_gap_without_the_coupling_eV": 2.57, "r²SCAN_gap_with_the_coupling_eV": 2.57, "valence_top_at": "zone-boundary point k = (0, 0.5, 0.5)", "conduction_bottom_at": "Γ", "valence_spin_splitting_meV": 0, "valence_spin_splitting_coefficient_α_eV_Å": 0, "conduction_spin_splitting_meV": 0, "conduction_spin_splitting_coefficient_α_eV_Å": 0}, "ground_state": {"method": "r²SCAN+rVV10", "program": "dft", "energy_above_hull_meV_per_atom": 185, "magnetic_order": "none"}, "notes_on_the_results": {"notes": ["Without the coupling, neither edge is a threefold level that lies clear of the other bands, so no split-off energy is given."]}, "run_times": {"this_property": ["r²SCAN single point, 2 runs (72 atoms): 17 s (10 k-points) and 31 s (40 k-points) on 16 vCPUs (Intel Xeon).", "r²SCAN single point with band energies, 2 runs (72 atoms, 10 k-points): 38 s (bands at 20 k-points) and 45 s (bands at 40 k-points) on 16 vCPUs (Intel Xeon).", "r²SCAN+SOC single point with band energies (72 atoms, 10 k-points, with a search for the band edges over many further k-points): 58 s on 16 vCPUs (Intel Xeon).", "Together these used 50 vCPU-minutes."]}}